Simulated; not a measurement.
{"formula": "In2I2Br", "space_group": "P1", "property": "orbital make-up of the electronic states", "method": {"name": "r²SCAN+rVV10, with Löwdin's projections of the states", "program": "our DFT code", "known_error": "In our tests on 61 crystals, our DFT code and VASP agreed within 0.05 eV on a centre and 1 point on a share nine times in ten, but another choice of orbitals often changes a share by 10 to 60% of itself, and typically moves a centre by 0.1 eV, or by 0.3 for an early metal's d and 0.7 for a metal's p."}, "notes": ["Our DFT code projects the states on free atoms' orbitals, made orthogonal by Löwdin's method, and our own script averages over energy, so counts and shares are approximate.", "A shell's centre is the mean energy of the middle 80% of its filled states, over all its element's atoms, and its marks are the means around their 10% and 90% points. Its count includes its share of the bonds, so a formally empty shell has one too.", "Energies are from the valence-band top, and states are counted down to −17 eV. A shell may have gaps between its marks, so its centre is a mean and needn't be a level. Weight in a distant band can pull a mark far out, and the centre too.", "The shares of the highest filled and the lowest empty state are means over any states that are degenerate with them. Those within 0.3 eV can differ, since a flatter band nearby can outweigh that state.", "The rest of the states lies in shells that aren't named, such as most elements' outer s, or in no orbital, as between the atoms.", "These states are calculated without spin–orbit coupling, which would split Br 4p, I 5p and In 5p.", "The remaining notes are on the crystal's structure and ground state.", "The gap of a halide in r²SCAN+rVV10 is typically 25 to 35% too narrow, by our tests."], "caution": "The crystal's structure or ground state is in some doubt; see the notes after the results.", "structure": {"cell": {"a": 4.828, "b": 8.932, "c": 9.632, "alpha": 94.69, "beta": 104.11, "gamma": 90.12}, "sites": [["In", "1a", 0, 0, 0], ["In", "1a", 0.0129, 0.9259, 0.5802], ["In", "1a", 0.6052, 0.4485, 0.7487], ["In", "1a", 0.8634, 0.5137, 0.2717], ["I", "1a", -0.0025, 0.3075, 0.5389], ["I", "1a", 0.2711, 0.2766, 0.0731], ["I", "1a", 0.4585, 0.6746, 0.4751], ["I", "1a", 0.7656, 0.9172, 0.2134], ["Br", "1a", 0.1557, 0.7553, 0.8867], ["Br", "1a", 0.6029, 0.0714, 0.7826]], "relaxed_in": "r²SCAN+rVV10", "starting_structure": "a calculated one from the Alexandria database"}, "values": {"filled_shells": {"In 5s": {"electrons_per_atom": 1.7, "centre_eV": -3.2, "lower_mark_eV": -6.5, "upper_mark_eV": -0.3}, "In 5p": {"electrons_per_atom": 1.1, "centre_eV": null, "lower_mark_eV": null, "upper_mark_eV": -1.2}, "I 5p": {"electrons_per_atom": 5.2, "centre_eV": -2.18, "lower_mark_eV": -4.1, "upper_mark_eV": -0.8}, "Br 4p": {"electrons_per_atom": 5.3, "centre_eV": -2.95, "lower_mark_eV": -4.9, "upper_mark_eV": -1.7}}, "shares_within_0.3_eV_of_the_valence_band_top_percent": {"I 5p": 45, "In 5s": 40, "Br 4p": 7, "In 5p": 6, "the rest": 2}, "shares_within_0.3_eV_of_the_conduction_band_bottom_percent": {"In 5s": 40, "I 5p": 24, "In 5p": 15, "Br 4p": 14, "the rest": 7}, "shares_of_the_highest_filled_state_percent": {"I 5p": 45, "In 5s": 41, "In 5p": 9, "Br 4p": 3, "the rest": 2}, "shares_of_the_lowest_empty_state_percent": {"In 5s": 37, "In 5p": 21, "I 5p": 21, "Br 4p": 13, "the rest": 8}}, "ground_state": {"method": "r²SCAN+rVV10", "program": "our DFT code", "energy_above_hull_meV_per_atom": 73, "magnetic_order": "none"}, "notes_on_the_results": {"notes": ["Part of In 5p lies far down, among the s bands, which pull its lower mark down to −13.4 eV, and can pull its centre too, which comes out at −4.59 eV, so neither is given as a value.", "The remaining notes are on the crystal's structure and ground state.", "The crystal's relaxation moved far from the starting structure.", "Started from a learned potential's guess instead, DFT relaxes the crystal into another form, with space group Cm and 37.43 Å³ per atom, which is 8 meV per atom lower, and which the energy above the hull doesn't count."]}, "run_times": {"this_property": ["Our DFT code, r²SCAN+rVV10 single point with density of states (10 atoms, 54 k-points, 504-point k-mesh for the density of states): 3.7 min on 16 vCPUs (Intel Xeon)."]}}